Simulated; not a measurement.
{"formula": "Zr3CuZn8", "space_group": "R3m", "property": "plasma frequency and Fermi velocity", "method": {"name": "r²SCAN", "program": "The DFT code and BoltzTraP2 26.3.1", "known_error": "In our tests on 28 metals, its plasma frequencies missed the measured ones by 13% in the median and were mostly too high, most of all in the magnets Fe and FeSn, at 1.7 and 2.6 times the measured."}, "notes": ["BoltzTraP2 interpolated the bands from 826 irreducible k-points. The sums over the Fermi surface are at 300 K, without spin–orbit coupling. The plasma frequency is Drude's, unscreened. All electrons are taken to have one mean free path λ, which isn't calculated. Correlations that make electrons heavier are left out.", "These are the figures of the magnetic order that is given, and can change much with that order.", "The remaining notes are on the crystal's structure and ground state.", "r²SCAN can give a metal moments that are too large, or that the real one lacks, and can choose the wrong order."], "values": {"plasma_frequency_eV": 2.19, "rms_fermi_velocity_1e5_m_per_s": 2.88, "resistivity_times_mean_free_path_1e-16_ohm_m2": 31.1, "lowest_plasma_frequency_eV": 1.71, "highest_plasma_frequency_eV": 2.4, "resistivity_times_mean_free_path_along_best_axis_1e-16_ohm_m2": 26.3, "resistivity_times_mean_free_path_along_worst_axis_1e-16_ohm_m2": 49.5, "spin_polarisation_of_current_percent": -26}, "structure": {"cell": {"a": 5.112, "c": 25.169}, "sites": [["Zr", "3a", 0, 0, 0], ["Zr", "3a", 0, 0, 0.1276], ["Zr", "3a", 0, 0, 0.5061], ["Cu", "3a", 0, 0, 0.6294], ["Zn", "3a", 0, 0, 0.3152], ["Zn", "3a", 0, 0, 0.8149], ["Zn", "9b", 0.1662, 0.8338, 0.3976], ["Zn", "9b", 0.1662, 0.8338, 0.8989]], "relaxed_in": "r²SCAN", "starting_structure": "a calculated one from the Alexandria database"}, "ground_state": {"method": "r²SCAN", "program": "dft", "energy_above_hull_meV_per_atom": 84, "magnetic_order": "ferromagnetic"}, "notes_on_the_results": {"notes": ["The plasma frequency is 2.40 eV in the ab plane and 1.71 along c, with a root mean square of 2.19.", "The resistivity times λ is 26.3 × 10⁻¹⁶ Ω m² in the ab plane and 49.5 along c, with a harmonic mean of 31.1.", "The mean plasma frequency is 1.34 eV for the majority spin and 1.74 eV for the minority spin, which add in squares. In these sums the two spins have 0.16 and 0.19 states per eV and atom, with root-mean-square velocities of 2.60 and 3.09 × 10⁵ m/s. With one relaxation time, the current's spin polarisation is 26%, in favour of the minority spin."]}, "run_times": {"this_property": ["r²SCAN single point with band energies, 7 runs (12 atoms, 512 k-points, spin-polarised): from 26 s (bands at 58 k-points) to 5.0 min (bands at 320 k-points) on 16 vCPUs, summing to 13 min.", "BoltzTraP2, band interpolation and Boltzmann transport, 4 runs (12 atoms, 11 bands): from 4 s (58 irreducible k-points) to 7 s (826 irreducible k-points) on 4 vCPUs (AMD EPYC), summing to 20 s.", "Together these used 3.4 vCPU-hours."]}}